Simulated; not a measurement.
{"formula": "BaAlGeH", "space_group": "P3m1", "property": "electric field gradients and quadrupole couplings", "method": {"name": "r²SCAN", "program": "dft", "known_error": "In our tests on 74 crystals, 83 quadrupole couplings of various elements lay typically 10% from the measured ones, and within 25% four times in five, though small ones can be far off."}, "notes": ["The gradients are for atoms at rest. Vzz is the tensor's principal value of largest size. A coupling is the size of eQVzz/h, for the isotope's tabulated quadrupole moment Q (Stone, IAEA, INDC(NDS)-0833, 2021).", "Our tests had no ²H."], "structure": {"cell": {"a": 4.345, "c": 5.264}, "sites": [["Ba", "1a", 0, 0, 0], ["Al", "1b", "1/3", "2/3", 0.4603], ["Ge", "1c", "2/3", "1/3", 0.5478], ["H", "1b", "1/3", "2/3", 0.1334]], "relaxed_in": "r²SCAN", "starting_structure": "a measured one, of the deuterated compound, from the Crystallography Open Database"}, "values": {"sites": {"Ba": {"Vzz_1e21_V_per_m2": 2.9, "asymmetry": 0.0, "isotope": "137Ba", "quadrupole_coupling_size_MHz": 16.5, "highest_NQR_line_MHz": 8.26}, "Al": {"Vzz_1e21_V_per_m2": 0.83, "asymmetry": 0.0, "Vzz_axis": "along c (towards a neighbouring H)", "isotope": "27Al", "quadrupole_coupling_size_MHz": 2.96, "highest_NQR_line_MHz": 0.887}, "Ge": {"Vzz_1e21_V_per_m2": -4.6, "asymmetry": 0.0, "isotope": "73Ge", "quadrupole_coupling_size_MHz": 21.8, "highest_NQR_line_MHz": 3.63}, "H": {"Vzz_1e21_V_per_m2": 0.51, "asymmetry": 0.0, "isotope": "2H", "quadrupole_coupling_size_MHz": 0.035, "highest_NQR_line_MHz": 0.026}}}, "ground_state": {"method": "r²SCAN", "program": "dft", "energy_above_hull_meV_per_atom": 0, "magnetic_order": "none"}, "notes_on_the_results": {"notes": ["By Löwdin's projections, Al's p orbital along the axis of Vzz holds 0.59 electrons, and the two across it 0.67 each on average. These counts move charge from anions to cations, so they compare only between sites with like neighbours, and to about 0.03 electron. In our tests an imbalance of under 0.2 electron followed the gradient poorly.", "The remaining notes are on the crystal's structure and ground state.", "At its size, the gap in r²SCAN is typically 20 to 40% too narrow, by our tests, and can be under half the real one."]}, "run_times": {"this_property": ["r²SCAN single point with electric field gradients (4 atoms, 525 k-points): 5 s on 4 vCPUs (AMD EPYC).", "r²SCAN single point (4 atoms, 525 k-points): 6 s on 4 vCPUs (AMD EPYC).", "Together these used 44 vCPU-seconds."]}}